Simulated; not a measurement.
{"formula": "Rb2SnTe3", "space_group": "P-1", "property": "spin–orbit splittings at the band edges", "method": {"name": "r²SCAN with spin–orbit coupling", "program": "dft", "known_error": "In our tests on 11 semiconductors with no atom heavier than tellurium, r²SCAN's split-off energies were typically 5% under the measured ones (in Carrier and Wei, arXiv:cond-mat/0403409), while its gaps are usually too narrow, and its spin splittings have had only one test against measurement (Sakano et al., arXiv:1205.3005)."}, "notes": ["The bands, and so the gap, were made self-consistent with spin–orbit coupling, with no atom moved.", "The crystal has an inversion, which with time reversal keeps every level twofold, so no band's spins are split.", "Coordinates of k are in the reciprocal axes of the conventional cell.", "The remaining notes are on the crystal's structure and ground state.", "The gap in r²SCAN+rVV10 is typically 20 to 30% too narrow, by our tests.", "With spin–orbit coupling a gap in r²SCAN+rVV10 is usually too narrow, so it needn't be nearer the real one than the gap without."], "caution": "The crystal's structure or ground state is in some doubt; see the notes after the results.", "values": {"r²SCAN_gap_without_the_coupling_eV": 1.36, "r²SCAN_gap_with_the_coupling_eV": 1.21, "valence_top_at": "Γ", "conduction_bottom_at": "near k = (0.29, 0.44, −0.04)", "valence_spin_splitting_meV": 0, "valence_spin_splitting_coefficient_α_eV_Å": 0, "conduction_spin_splitting_meV": 0, "conduction_spin_splitting_coefficient_α_eV_Å": 0}, "structure": {"cell": {"a": 7.478, "b": 8.1, "c": 9.595, "alpha": 74.25, "beta": 74.85, "gamma": 67.88}, "sites": [["Rb", "2i", 0.1191, 0.2042, 0.1014], ["Rb", "2i", 0.3691, 0.5195, 0.3194], ["Sn", "2i", 0.351, 0.0615, 0.6883], ["Te", "2i", 0.1448, 0.4103, 0.7091], ["Te", "2i", 0.2675, 0.9496, 0.4616], ["Te", "2i", 0.3638, 0.7973, 0.9325]], "relaxed_in": "r²SCAN+rVV10", "starting_structure": "a calculated one from the Alexandria database"}, "ground_state": {"method": "r²SCAN+rVV10", "program": "dft", "energy_above_hull_meV_per_atom": 21, "magnetic_order": "none"}, "notes_on_the_results": {"notes": ["Without the coupling, neither edge is a threefold level that lies clear of the other bands, so no split-off energy is given.", "The remaining notes are on the crystal's structure and ground state.", "The crystal lies 21 meV per atom above another structure of this formula, one built by analogy with a form of K₂SnTe₃, in space group Cmce."]}, "run_times": {"this_property": ["r²SCAN single point (12 atoms, 3×3×3 k-mesh): 18 s on 4 vCPUs (Intel Xeon).", "r²SCAN single point (12 atoms, 90 k-points): 27 s on 16 vCPUs (Intel Xeon).", "r²SCAN single point with band energies, 2 runs (12 atoms, 3×3×3 k-mesh): 9 s (bands at 23 k-points) and 15 s (bands at 93 k-points) on 16 vCPUs (Intel Xeon).", "r²SCAN single point with band energies (12 atoms, 3×3×3 k-mesh, bands at 15 k-points): 24 s on 4 vCPUs (Intel Xeon).", "r²SCAN+SOC single point with band energies (12 atoms, 3×3×3 k-mesh, with a search for the band edges over many further k-points): 11 s on 16 vCPUs (AMD EPYC).", "Together these used 19 vCPU-minutes."]}}